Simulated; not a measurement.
{"formula": "Y2SiO5", "space_group": "C2/c", "property": "point defect", "of": {"defect": "interstitial O"}, "method": {"name": "r²SCAN supercell at one k-point, searched from several starting structures in PBEsol, relaxed in VASP, given its energies by single points in our DFT code, corrected for its size, and set against HSE06's band edges, with VASP's changes of energy in a larger supercell of 192 atoms", "program": "VASP 6.6.1 for the supercells' structures, with our DFT code for their energies, our DFT code for the band edges and the permittivity, and pydefect 0.10.1 for the correction", "known_error": "This sort of defect wasn't checked systematically, but donors' levels deeper than 0.1 eV were 0.4 eV from measured ones on average, and anion vacancies' 0.6 eV; formation energies were 0.5 eV off for Schottky and Frenkel pairs, nearly all in halides, and a like calculation of neutral oxygen vacancies was 0.8 eV off; those tests had no larger supercell. All those tests but the oxygen vacancies' had VASP's energies for the supercells, and not our DFT code's. The cells weren't relaxed again in our DFT code, which would usually change the energies only slightly. A capture's relaxation and emission peak are more sensitive to that."}, "notes": ["Charges from +2 to −2 were calculated, in a supercell of 96 atoms whose images lie 10.4 Å apart. There, at one mean-value k-point, away from Γ, VASP relaxed 52 defect structures with PBEsol, and then, with r²SCAN, the best at each charge that the defect held. A relaxation stops, often at its first step in the second functional, once it is predicted to gain under 4 meV more in the first or 8 meV in the second, and that gain is counted. One that runs out of steps may have up to 50 meV left. The size correction (after Kumagai and Oba) uses a static permittivity of 10.0 to 12.0 by axis.", "The remaining notes are on the crystal's structure and ground state.", "The gap in r²SCAN is typically 20 to 30% too narrow, by our tests."], "caution": "Some of these results are doubtful; see the notes after them.", "values": {"host_band_gap_eV": 6.51, "stable_charges": [2, 1, 0, -2], "transition_levels": [{"charges": "+2/+1", "above_valence_band_eV": 1.01, "below_conduction_band_eV": 5.5}, {"charges": "+1/0", "above_valence_band_eV": 1.09, "below_conduction_band_eV": 5.42}, {"charges": "0/-2", "above_valence_band_eV": 2.98, "below_conduction_band_eV": 3.53}], "formation_energy_with_fermi_level_at_valence_band_top_eV": {"+2": -0.02, "+1": 0.99, "0": 2.08, "-1": 5.17, "-2": 8.04}, "formation_energy_with_fermi_level_in_mid_gap_eV": 1.53, "growth_for_these_energies": {"favours_the_defect": "most", "chemical_potentials_from_elements_at_0_K_eV": {"O": -1.1}, "in_equilibrium_with": ["O₂ gas at 1000 K and 1 bar"]}, "opposite_growth": {"chemical_potentials_from_elements_at_0_K_eV": {"O": -4.94}, "in_equilibrium_with": ["elemental Si", "solid Y₂O₃ from the Materials Project"], "adds_to_formation_energy_eV": 3.84}, "unpaired_electrons": {"+2": 0, "+1": 1, "0": 0, "-2": 0}, "capture_of_a_carrier": {"charge_before": 0, "captures": "electron", "zero_phonon_line_eV": 3.42, "relaxation_energy_eV": null, "mean_phonon_energy_meV": null, "huang_rhys_factor": null, "classical_barrier_to_nonradiative_capture_eV": null, "emission_peak_if_radiative_eV": null, "emission_width_at_300_K_eV": null}}, "structure": {"cell": {"a": 14.431, "b": 6.739, "c": 10.426, "beta": 122.2}, "sites": [["Y", "8f", 0.0367, 0.2446, 0.4653], ["Y", "8f", 0.1416, 0.1234, 0.8352], ["Si", "8f", 0.1814, 0.4094, 0.3075], ["O", "8f", 0.0178, 0.0954, 0.8974], ["O", "8f", 0.0898, 0.4978, 0.1415], ["O", "8f", 0.1191, 0.2133, 0.3206], ["O", "8f", 0.2036, 0.1466, 0.6751], ["O", "8f", 0.2005, 0.4319, 0.9371]], "relaxed_in": "r²SCAN", "starting_structure": "a measured one from the Crystallography Open Database"}, "ground_state": {"method": "r²SCAN", "program": "our DFT code", "energy_above_hull_meV_per_atom": 0, "magnetic_order": "none"}, "notes_on_the_results": {"notes": ["Aligned by the mean electrostatic potential, HSE06's valence-band top lies 0.76 eV below r²SCAN's, and its conduction-band bottom 0.29 eV above r²SCAN's, whose gap is 5.45 eV with the supercell's settings. Unless it is said below, a deep level stays put while those edges move, so its depth changes by that edge's shift.", "The formation energies and levels are from single points in our DFT code with r²SCAN, at the same k-point, on the structures that VASP relaxed: the perfect cell's and the defect's at charges of +2, +1, 0, −1 and −2. The elements' energies are our DFT code's too, as the chemical potentials are. The structures, the spins, the orbitals that decide which states count, the changes in the larger supercell and the relaxation that follows a capture are VASP's. So are r²SCAN's own gap and band edges above, and the energy by which the perfect crystal traps a carrier, which therefore compares only roughly with the energies here.", "With r²SCAN, VASP also relaxed the states that are stable or nearly so in a larger supercell, of 192 atoms whose images lie 13.5 Å apart, and corrected them likewise. That changed their energies by −0.07 eV at +2, 0.00 eV at +1, −0.01 eV at 0, +0.02 eV at −1 and +0.08 eV at −2. The results include those changes, while the structures, the relaxation that follows a capture and any other state's energy are the first cell's. Counting from the valence-band top, the first cell alone gave (+2/+1) at 0.94 eV; (+1/0) at 1.10 eV; (0/−2) at 2.93 eV.", "The level (0/−2) takes more than one electron at once (negative U), and there the charge −1 lies 0.11 eV higher.", "At a charge of −2, it has 1 Si at 1.72 Å and 3 Y at 2.42 to 2.56 Å, and one O atom has moved 1.1 Å away from it. At a charge of 0, it has 1 O at 1.50 Å. At a charge of +1, with one unpaired electron and 75% of the atoms' spin on two O, it has 1 O at 1.44 Å. At a charge of +2, it has 2 O at 1.50 Å.", "From its element at 0 K, whatever else that would form, it costs 1.10 eV less.", "At a charge of 0 the defect can capture an electron from the conduction-band bottom, which frees 3.42 eV. The energy that the atoms then give to phonons is uncertain, since before they move the captured carrier may lie partly in a band, so it isn't given, and nor is what follows from it. Any error in HSE06's gap passes into these energies. This capture is at the level (0/−1), 3.09 eV above the valence-band top and 3.42 eV below the conduction-band bottom. That isn't among the levels above, since the state at a charge of −1 misses being stable by 0.11 eV where it comes nearest. In that state, with one unpaired electron and 90% of the atoms' spin on two O, it has 1 Si at 1.75 Å, 1 O at 2.02 Å and 2 Y at 2.39 to 2.60 Å, and one O atom has moved 1.0 Å away from it. The electron is taken from its band's edge, though by this method it first traps itself in this crystal, by 0.25 eV, which would lower the zero-phonon line by as much.", "At a charge of +2 at least one starting structure didn't settle, or rearranged the whole cell, and is left out.", "O₂ is taken as no richer than at 1000 K and 1 bar, and all else is at 0 K. With the Fermi level less than 0.01 eV above the valence-band top, or less than 2.49 eV below the conduction-band bottom, its energy is below zero, so it would form until it had pushed the Fermi level back.", "By this method, the last hole at a charge of +2 and +1 is bound hardly more deeply, if at all, than one that traps itself in the perfect crystal, which gains 0.97 eV with its self-interaction avoided. So it may belong or pass to the host, and those charges may not be stable. The charge +1 is stable by only 0.04 eV, which is within this method's error, so it may not be stable at all. Each charge's spin was chosen in PBEsol, at a k-point that splits degenerate levels, so a higher one may be the true one. Only its likeliest places were calculated, so a lower one may have been missed. Only the nearest neighbours are listed, so longer bonds may be left out. HSE06 often makes so wide a gap too narrow, by a few tenths of an eV or, in the widest, by over 2 eV, so levels may lie further from one edge or both than is given, and one just inside the true gap may be missed. The edges' error also passes into the formation energies of charged states, and of those with a shallow or localised carrier."]}, "run_times": {"this_property": ["Our DFT code, r²SCAN single point, 7 runs: from 17 s (32 atoms, 30 k-points) to 1.9 min (97 atoms, 1 k-point, spin-polarised, charged cell) on 4 vCPUs (Intel Xeon), summing to 8.1 min.", "Our DFT code, HSE06 single point with band energies (32 atoms, 16 k-points, bands at 4 k-points): 2.1 min on 16 vCPUs (AMD EPYC).", "Our DFT code, r²SCAN single point with band energies (32 atoms, 60 k-points, bands at 4 k-points): 10 s on 16 vCPUs (AMD EPYC).", "Our DFT code, r²SCAN DFPT Γ-point phonons, permittivity and Born charges with their ground state (32 atoms, 30 k-points, further k-points of its own for the field's response): 86 s on 16 vCPUs (AMD EPYC).", "pydefect, finite-size charge corrections, 45 runs: 2 to 3 s each on 4 vCPUs, summing to 1.7 min.", "Its runs, timed or not, include those on the perfect crystal, and any on an element, but not those behind its hull of competing phases."]}}